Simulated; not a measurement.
{"formula": "TbNiSi2", "space_group": "Cmcm", "property": "relaxed structure and formation energy", "method": {"name": "r²SCAN", "program": "our DFT code", "known_error": "On compounds of trivalent lanthanides with 4f in the core in our tests, it missed measured volumes by 1.5% and five formation enthalpies by 0.1 eV per atom on average. Its competing phases and elements may have used one too. Put on one zero, their energies agreed within 0.13 meV per atom in nine of ten, but about one magnetic run in fifty ended in another state."}, "notes": ["A learned potential took the relaxation's first steps, and DFT finished it. No distortion of lower symmetry was looked for, except any that an order of spins or orbitals brings, so the crystal may be unstable against one.", "The hull is built from a list of measured and predicted phases of these elements, in the same method. Most of those were relaxed by a learned potential and then loosely by DFT, which in a few left the potential's cell as it was.", "The states at the Fermi level are averaged over about 0.1 eV.", "A label such as Si1 counts that element's sites, in the structure's order.", "The formation energy is relative to hcp Tb (taken without spin, though weak 5d moments would lower it by about 20 meV per atom), ferromagnetic fcc Ni and diamond Si.", "Our list of phases has no other structure of this formula, so none was compared.", "Tb is calculated as trivalent, with its 4f electrons held in the core, so their moment and levels are left out. Its PAW file is pslibrary's, regenerated with an added f projector that was set by agreement with VASP.", "Holding 4f in the core leaves false steps in formation energy from one lanthanide to the next. The energy above the hull mostly cancels these steps. A frozen 4f shell overstates the lanthanides' contraction. In our r²SCAN tests against measured cells, insulators' volumes were typically 2% too large with Pr or Nd and 1 to 2% too small with Dy to Tm, against 0.5% too large with Y, La or Lu."], "values": {"formation_energy_eV_per_atom": -0.89, "energy_above_hull_meV_per_atom": 0, "band_gap_eV": 0.0, "states_at_fermi_level_per_eV_per_atom": 0.35, "unenhanced_sommerfeld_coefficient_mJ_per_K2_per_mol_of_atoms": 0.82, "density_g_per_cm3": 7.03, "volume_Å3_per_atom": 16.17, "magnetic_order_without_4f_moments": "none", "dimensions_of_bonding": 3, "is_polar": false, "nearest_neighbours_Å": {"Ni–Si": 2.25, "Tb–Si": 3.02}, "neighbours": {"Tb": "10 Si at 3.02 to 3.12 Å and 4 Ni at 3.05 Å", "Ni": "5 Si (1 at 2.25, 2 at 2.30 and 2 at 2.32 Å) and 4 Tb at 3.05 Å", "Si1": "1 Ni at 2.25 Å, 2 Si at 2.38 Å and 6 Tb (4 at 3.02 and 2 at 3.12 Å)", "Si2": "4 Ni (2 at 2.30 and 2 at 2.32 Å), 4 Si at 2.82 Å and 4 Tb (2 at 3.07 and 2 at 3.08 Å)"}, "shortest_distances_of_other_pairs_Å": {"Ni–Ni": 3.66, "Tb–Tb": 3.97}, "lowest_mixture_of_other_formulas": [{"formula": "Tb2Ni3Si5", "space_group": "Ibam", "share_of_atoms": 0.625, "formation_energy_eV_per_atom": -0.824, "structure_is_from": "the Materials Project"}, {"formula": "Tb2NiSi3", "space_group": "P6/mmm", "share_of_atoms": 0.375, "formation_energy_eV_per_atom": -0.916, "structure_is_by_analogy": true}], "energy_above_that_mixture_meV_per_atom": -31}, "measured": ["Measured at an unlisted temperature: a = 3.996 Å, b = 16.404 Å and c = 3.964 Å (Schobinger-Papamantellos and Buschow, Journal of the Less-Common Metals 171, 321, 1991; COD 1539231). The relaxed volume is 0.4% smaller. In the measured cell, the relaxed fractional coordinates put every atom within 0.01 Å of its measured place.", "Measured: volume 16.24 Å³/atom (diffraction)."], "structure": {"cell": {"a": 3.998, "b": 16.308, "c": 3.968}, "sites": [["Tb", "4c", 0, 0.1064, 0.25], ["Ni", "4c", 0, 0.3215, 0.25], ["Si", "4c", 0, 0.4597, 0.25], ["Si", "4c", 0, 0.7498, 0.25]], "relaxed_in": "r²SCAN", "before_relaxation": {"source": "a measured one from the Crystallography Open Database", "space_group": "Cmcm", "cell": {"a": 3.996, "b": 16.404, "c": 3.964}, "sites": [["Tb", "4c", 0, 0.1063, 0.25], ["Ni", "4c", 0, 0.3221, 0.25], ["Si", "4c", 0, 0.4596, 0.25], ["Si", "4c", 0, 0.7495, 0.25]]}}, "notes_on_the_results": {"notes": ["The relaxed crystal is itself among the listed phases, one from the Materials Project, and the Materials Project or the COD lists a sample in its space group.", "No lower state came from starting with parallel or opposed spins."]}, "run_times": {"relaxation_and_ground_state": ["Our DFT code, r²SCAN single point, 14 runs: from 5 s (8 atoms, 320 k-points, light settings) to 1.8 min (16 atoms, 192 k-points, spin-polarised, light settings) on 4 vCPUs, summing to 4.5 min.", "Our DFT code, r²SCAN relaxation, 2 runs (8 atoms): 9 s (320 k-points, 5 steps) and 33 s (720 k-points, 4 steps) on 4 vCPUs.", "Our DFT code, r²SCAN single point with band energies (8 atoms, 360 k-points, bands at 286 k-points): 29 s on 4 vCPUs (Intel Xeon Platinum 8259CL).", "Together these used 23 vCPU-minutes."]}}